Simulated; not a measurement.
{"formula": "Ni5Pd2Pt5", "space_group": "C2/m", "property": "band gap", "method": {"name": "HSE06, without phonons or spin–orbit coupling", "program": "dft", "known_error": "In our tests HSE06 closed several narrow gaps, of up to 0.3 eV, and an optical one of 0.75 eV. A zero can also be false where the real crystal has a lower symmetry."}, "notes": ["The remaining notes are on the crystal's structure and ground state.", "r²SCAN can give a metal moments that are too large, or that the real one lacks, and can choose the wrong order."], "values": {"band_gap_eV": 0.0}, "structure": {"cell": {"a": 11.303, "b": 3.74, "c": 8.586, "beta": 116.77}, "sites": [["Ni", "2a", 0, 0, 0], ["Ni", "4i", 0.1695, 0, 0.4978], ["Ni", "4i", 0.2491, 0, 0.2544], ["Pd", "4i", 0.0863, 0, 0.746], ["Pt", "2d", 0, 0.5, 0.5], ["Pt", "4i", 0.338, 0, 0.999], ["Pt", "4i", 0.4054, 0, 0.7403]], "relaxed_in": "r²SCAN", "starting_structure": "a calculated one from the Alexandria database"}, "ground_state": {"method": "r²SCAN", "program": "dft", "energy_above_hull_meV_per_atom": 50, "band_gap_eV": 0.0, "band_gap_with_spin_orbit_eV": 0.0, "magnetic_order": "ferromagnetic"}, "notes_on_the_results": {"notes": ["Neither spin has a gap at the Fermi level in HSE06."]}, "run_times": {"this_property": ["HSE06 single point with band energies (12 atoms, 108 k-points, bands at 14 k-points, spin-polarised): 1.8 min on 16 vCPUs (AMD EPYC).", "HSE06 single point (12 atoms, 108 k-points, spin-polarised): 6.5 min on 16 vCPUs (Intel Xeon).", "Together these used 2.2 vCPU-hours."]}}